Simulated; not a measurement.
{"formula": "CuMnV4O12", "space_group": "C2", "property": "Bader charges", "method": {"name": "r²SCAN+U (U = 1.7 eV on Mn and 1 eV on V), with Bader's analysis of the density", "program": "our DFT code", "known_error": "In our tests on over 100 crystals, our DFT code's and VASP's mean charges of an element differed by 0.01 e in the median, and by about 0.3 e at most, in perchlorates, where our DFT code's match a calculation with all the electrons."}, "notes": ["Sites are numbered by element in the order of the structure's list, and are given only where an element's atoms differ by 0.05 e or more.", "A Bader charge is not an oxidation state: in a salt it's usually smaller, and in an alloy it also counts how the atoms share the space.", "Our own script averages the atoms' charges, and gives any maximum of the density on a bond between two like atoms of a non-metal or metalloid to those atoms.", "The remaining notes are on the crystal's structure and ground state.", "r²SCAN binds monovalent Cu in oxides too weakly against divalent Cu and the metal, by about 0.1 eV for each Cu atom in our test against measurement. So it makes Cu₂O unstable against CuO and Cu, though the real one is stable.", "r²SCAN+U can choose the wrong magnetic order, or give one to a crystal that really has none."], "caution": "The crystal's structure or ground state is in some doubt; see the notes after the results.", "values": {"mean_charges_e": {"Cu": 1.34, "Mn": 1.68, "V": 2.31, "O": -1.02}, "charges_of_unlike_sites_e": {"O1": -1.03, "O2": -1.01, "O3": -1.05, "O4": -1.05, "O5": -1.01, "O6": -0.96}, "mean_basin_volumes_Å3": {"Cu": 9.2, "Mn": 9.3, "V": 7.5, "O": 15.9}}, "structure": {"cell": {"a": 9.857, "b": 8.876, "c": 5.859, "beta": 109.14}, "sites": [["Cu", "2a", 0, 0.0024, 0], ["Mn", "2b", 0, 0.1705, 0.5], ["V", "4c", 0.1993, 0.4996, 0.4862], ["V", "4c", 0.2018, 0.6797, 0.9875], ["O", "4c", 0.1159, 0.1645, 0.9075], ["O", "4c", 0.1223, 0.0047, 0.4105], ["O", "4c", 0.1385, 0.581, 0.1923], ["O", "4c", 0.1376, 0.5987, 0.698], ["O", "4c", 0.1474, 0.3224, 0.4704], ["O", "4c", 0.1449, 0.8562, 0.9776]], "relaxed_in": "r²SCAN+U (U = 1.7 eV on Mn and 1 eV on V)", "starting_structure": "a calculated one from the Alexandria database"}, "ground_state": {"method": "r²SCAN+U", "program": "our DFT code", "energy_above_hull_meV_per_atom": 14, "magnetic_order": "ferrimagnetic"}, "notes_on_the_results": {"notes": ["The remaining notes are on the crystal's structure and ground state.", "The crystal has moments on Cu, which has no U, and in our tests on such compounds so narrow a gap in r²SCAN+U was typically a seventh of HSE06's."]}, "run_times": {"this_property": ["Our DFT code, r²SCAN+U single point with Bader charges (18 atoms, 168 k-points, spin-polarised): 57 s on 16 vCPUs (AMD EPYC)."]}}